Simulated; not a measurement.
{"formula": "CrMo2S4", "space_group": "C2/c", "property": "plasma frequency and Fermi velocity", "method": {"name": "r²SCAN", "program": "The DFT code and BoltzTraP2 26.3.1", "known_error": "In our tests on 28 metals, its plasma frequencies missed the measured ones by 13% in the median and were mostly too high, most of all in the magnets Fe and FeSn, at 1.7 and 2.6 times the measured."}, "notes": ["BoltzTraP2 interpolated the bands from 951 irreducible k-points. The sums over the Fermi surface are at 300 K, without spin–orbit coupling. The plasma frequency is Drude's, unscreened. All electrons are taken to have one mean free path λ, which isn't calculated. Correlations that make electrons heavier are left out.", "These are the figures of the magnetic order that is given, and can change much with that order.", "The remaining notes are on the crystal's structure and ground state.", "A measured crystal that otherwise matches it is reported with a distortion to a lower symmetry, which the calculated one lacks.", "Without a U, r²SCAN can turn an insulating sulfide or selenide with moments into a metal, as r²SCAN did GaV₄S₈ in our tests, though most such metals had no gap in HSE06 either.", "r²SCAN can give a metal moments that are too large, or that the real one lacks, and can choose the wrong order."], "values": {"plasma_frequency_eV": 1.12, "rms_fermi_velocity_1e5_m_per_s": 2.11, "resistivity_times_mean_free_path_1e-16_ohm_m2": 88.2, "lowest_plasma_frequency_eV": 0.95, "highest_plasma_frequency_eV": 1.22, "resistivity_times_mean_free_path_along_best_axis_1e-16_ohm_m2": 75.2, "resistivity_times_mean_free_path_along_worst_axis_1e-16_ohm_m2": 121, "spin_polarisation_of_current_percent": 100}, "structure": {"cell": {"a": 11.926, "b": 6.577, "c": 13.009, "beta": 113.9}, "sites": [["Cr", "8f", 0.2405, 0.1236, 0.2482], ["Mo", "8f", 0.0891, 0.1501, 0.992], ["Mo", "8f", 0.0977, 0.4006, 0.4936], ["S", "8f", 0.0151, 0.1285, 0.1339], ["S", "8f", 0.0356, 0.3803, 0.646], ["S", "8f", 0.2378, 0.1321, 0.8878], ["S", "8f", 0.2491, 0.3793, 0.3951]], "relaxed_in": "r²SCAN", "starting_structure": "a calculated one from the Open Quantum Materials Database"}, "ground_state": {"method": "r²SCAN", "program": "dft", "energy_above_hull_meV_per_atom": 16, "magnetic_order": "ferromagnetic"}, "notes_on_the_results": {"notes": ["The plasma frequency is 1.22 eV normal to the ab plane, 1.18 along b and 0.95 along a, with a root mean square of 1.12.", "The resistivity times λ is 75.2 × 10⁻¹⁶ Ω m² at 7° from the normal to the ab plane, 80.2 along b and 121 at 7° from a, with a harmonic mean of 88.2.", "The mean plasma frequency is 1.12 eV for the majority spin and 0.00 eV for the minority spin, which add in squares. In these sums the two spins have 0.18 and 0.00 states per eV and atom. With one relaxation time, the current's spin polarisation is 100%, in favour of the majority spin."]}, "run_times": {"this_property": ["r²SCAN single point with band energies, 14 runs (28 atoms, 240 k-points, spin-polarised): from 46 s (bands at 57 k-points) to 4.3 min (bands at 160 k-points) on 16 vCPUs, summing to 23 min.", "BoltzTraP2, band interpolation and Boltzmann transport, 4 runs (28 atoms, 13 bands): from 4 s (57 irreducible k-points) to 7 s (951 irreducible k-points) on 4 vCPUs (AMD EPYC), summing to 21 s.", "Together these used 6.1 vCPU-hours."]}}